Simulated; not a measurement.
{"formula": "ZnGeP2", "space_group": "I-42d", "property": "relaxed structure and ground state", "method": {"name": "PBE", "program": "VASP 6.6.1", "in_general": "The crystal is relaxed with density functional theory in VASP, a plane-wave PAW code, using PBE, a GGA functional, with spin. DFT starts from a learned potential's guess (PET-MAD or PET-OMat) where that lies near the starting structure, and from the starting structure too where the guess goes far. A few collinear magnetic orders are tried wherever a moment survives, and the relaxation keeps the starting symmetry unless such an order lowers it. All this is at 0 K, for perfectly ordered crystals, without zero-point energy, spin–orbit coupling, a Hubbard U or long-range dispersion forces. VASP gives the energies, forces and stresses, and our own optimiser moves the atoms and the cell, with the stress corrected for the finite cutoff."}, "values": {"volume_Å3_per_atom": 20.51, "density_g_per_cm3": 4.05, "formation_energy_eV_per_atom": -0.231, "band_gap_eV": 1.14, "least_direct_gap_eV": 1.17, "magnetic_order": "none"}, "structure": {"cell": {"a": 5.502, "c": 10.843}, "sites": [["Zn", "4a", 0, 0, 0], ["Ge", "4b", 0, 0, 0.5], ["P", "8d", 0.2536, 0.25, 0.125]], "relaxed_in": "PBE", "starting_structure": "a measured one from the Crystallography Open Database", "before_relaxation": {"space_group": "I-42d", "cell": {"a": 5.46, "c": 10.76}, "sites": [["Zn", "4a", 0, 0, 0], ["Ge", "4b", 0, 0, 0.5], ["P", "8d", 0.264, 0.25, 0.125]]}}, "measured": ["Measured at an unlisted temperature: a = 5.460 Å and c = 10.760 Å (Pfister, Acta Crystallographica 11, 221, 1958; COD 2310649). The relaxed volume is 2.3% larger. In the measured cell, the relaxed fractional coordinates put every atom within 0.06 Å of its measured place."], "notes_on_the_results": {"notes": ["Relaxed ZnGeP₂: space group I-42d, 8 atoms in the primitive cell, 20.51 Å³ per atom, 4.05 g/cm³", "Neighbours: Zn has 4 P at 2.38 Å [ZnP₄ tetrahedron]. Ge has 4 P at 2.36 Å [GeP₄ tetrahedron]. P has 2 Ge at 2.36 Å and 2 Zn at 2.38 Å. The shortest Zn–Zn distance is 3.86 Å, Zn–Ge 3.86 Å and Ge–Ge 3.86 Å.", "Formation energy: −0.231 eV per atom, from hcp Zn (space group P6_3/mmc), Ge (space group Fd-3m) and black P (space group Cmce; measured enthalpies start from red P or else from white P, which lies higher).", "Magnetism: no moments survive from a start with parallel spins.", "Band gap (PBE): 1.14 eV, indirect, from Γ to the zone-boundary point k = (0.5, 0.5, 0). The least direct gap is 1.17 eV, at Γ. Here k is in the reciprocal axes of the conventional cell."]}, "run_times": {"this_calculation": ["VASP, PBE single point, 2 runs (8 atoms): 21 s (32 k-points, spin-polarised, light settings) and 32 s (147 k-points) on 16 vCPUs (AMD EPYC).", "The learned potential PET-OMat, finite-difference Hessian to precondition DFT's relaxation (8 atoms): 14 s on 4 vCPUs (AMD EPYC).", "VASP, PBE relaxation (8 atoms, 32 k-points, 2 steps): 24 s on 16 vCPUs (AMD EPYC).", "VASP, PBE single point with band energies (8 atoms, 75 k-points, bands at 86 k-points): 60 s on 16 vCPUs (Intel Xeon).", "Together these used 37 vCPU-minutes."]}}